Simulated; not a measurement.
{"formula": "MoS2", "space_group": "P6_3/mmc", "property": "electric field gradients and quadrupole couplings", "method": {"name": "r²SCAN+rVV10", "program": "dft", "known_error": "In our tests on 74 crystals, 83 quadrupole couplings of various elements lay typically 10% from the measured ones, and within 25% four times in five, though small ones can be far off."}, "notes": ["The gradients are for atoms at rest. Vzz is the tensor's principal value of largest size. A coupling is the size of eQVzz/h, for the isotope's tabulated quadrupole moment Q (Stone, IAEA, INDC(NDS)-0833, 2021)."], "caution": "The crystal's structure or ground state is in some doubt; see the notes after the results.", "structure": {"cell": {"a": 3.176, "c": 12.515}, "sites": [["Mo", "2b", 0, 0, 0.25], ["S", "4f", "1/3", "2/3", 0.1258]], "relaxed_in": "r²SCAN+rVV10", "starting_structure": "a calculated one from the Materials Project"}, "values": {"sites": {"Mo": {"Vzz_1e21_V_per_m2": -7.77, "asymmetry": 0.0, "isotope": "95Mo", "quadrupole_coupling_size_MHz": 4.13, "highest_NQR_line_MHz": 1.24}, "S": {"Vzz_1e21_V_per_m2": -5.61, "asymmetry": 0.0, "Vzz_axis": "along c", "isotope": "33S", "quadrupole_coupling_size_MHz": 9.41, "highest_NQR_line_MHz": 4.7}}}, "measured": ["Measured: field gradient asymmetry 0.01 (for Mo, by magic-angle-spinning NMR, on a powder).", "Measured: quadrupole coupling 3.61 MHz (for Mo, for ⁹⁵Mo, by magic-angle-spinning NMR, on a powder)."], "ground_state": {"method": "r²SCAN+rVV10", "program": "dft", "energy_above_hull_meV_per_atom": 5, "magnetic_order": "none"}, "notes_on_the_results": {"notes": ["By Löwdin's projections, S's p orbital along the axis of Vzz holds 1.55 electrons, and the two across it 1.38 each on average. These counts move charge from anions to cations, so they compare only between sites with like neighbours, and to about 0.03 electron. So small an imbalance says little about the gradient.", "The remaining notes are on the crystal's structure and ground state.", "The crystal lies 5 meV per atom above another structure of this formula, a measured one (COD 1531960) in space group P6_3/mmc too but with its atoms arranged differently.", "At its size, the gap in r²SCAN+rVV10 is typically 20 to 40% too narrow, by our tests, and can be under half the real one."]}, "run_times": {"this_property": ["r²SCAN+rVV10 single point with electric field gradients (6 atoms, 432 k-points): 3 s on 4 vCPUs (AMD EPYC).", "r²SCAN+rVV10 single point (6 atoms, 432 k-points): 6 s on 4 vCPUs (AMD EPYC).", "Together these used 36 vCPU-seconds."]}}